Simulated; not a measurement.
{"formula": "Ga2MoO6", "space_group": "P4_2/mnm", "property": "electronic permittivity and Born charges", "method": {"name": "HSE06 perturbation theory, with the ions held, on the structure from r²SCAN", "program": "dft", "known_error": "In our tests of HSE06 on 19 crystals without moments, the electronic permittivity was typically 2% from the measured one, and at worst 35% too low."}, "notes": ["The indices and the reflectance, at normal incidence, hold well below the gap and above the vibrations, and the polarisability is by Clausius and Mossotti's relation. A single permittivity is a mean over directions, and the single index and the reflectance follow from the mean electronic permittivity. The principal indices are listed lowest first, and the birefringence is their spread.", "Tensors have x along a and y in the plane of a and b, and a Born tensor is that of the atom at its site's listed position, with a row for each direction of the field. An element's sites are numbered in the structure's order.", "The structure's stability wasn't tested in HSE06."], "caution": "Some of these results are doubtful; see the notes after them.", "structure": {"cell": {"a": 4.58, "c": 8.853}, "sites": [["Ga", "4e", 0, 0, 0.3364], ["Mo", "2a", 0, 0, 0], ["O", "4f", 0.2986, 0.2986, 0], ["O", "8j", 0.3041, 0.3041, 0.3393]], "relaxed_in": "r²SCAN", "starting_structure": "a calculated one from the Alexandria database"}, "values": {"electronic_permittivity": 5.39, "refractive_index": 2.32, "principal_refractive_indices": [2.273, 2.273, 2.417], "birefringence": 0.145, "reflectance_below_the_gap": 0.158, "electronic_polarisability_Å3_per_formula_unit": 13.2, "electronic_permittivity_tensor": [[5.17, 0, 0], [0, 5.17, 0], [0, 0, 5.84]], "born_charges_e": [{"site": "Ga", "mean": 3.94, "tensor": [[3.8, 0.53, 0], [0.53, 3.8, 0], [0, 0, 4.23]]}, {"site": "Mo", "mean": 8.44, "tensor": [[8.0, 0.6, 0], [0.6, 8.0, 0], [0, 0, 9.34]]}, {"site": "O1", "mean": -2.74, "tensor": [[-3.25, -1.88, 0], [-1.88, -3.25, 0], [0, 0, -1.71]]}, {"site": "O2", "mean": -2.71, "tensor": [[-2.27, -0.97, -1.03], [-0.97, -2.27, -1.03], [-0.88, -0.88, -3.59]]}]}, "ground_state": {"method": "r²SCAN", "program": "dft", "energy_above_hull_meV_per_atom": 72, "magnetic_order": "none"}, "notes_on_the_results": {"notes": ["Where the gap without exact exchange is narrow or closed, as it is here, HSE06's electronic permittivity can be far off.", "The remaining notes are on the crystal's structure and ground state.", "At its size, the gap in r²SCAN is typically 20 to 40% too narrow, by our tests, and can be under half the real one."]}, "run_times": {"this_property": ["HSE06 single point (18 atoms, 75 k-points): 16 s on 16 vCPUs (AMD EPYC).", "HSE06 DFPT permittivity and Born charges with their ground state (18 atoms, 75 k-points, further k-points of its own for the field's response): 63 s on 32 vCPUs (AMD EPYC).", "Together these used 38 vCPU-minutes."]}}